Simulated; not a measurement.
{"formula": "SrSnO3", "space_group": "P2_1/c", "property": "Mössbauer parameters", "of": {"nucleus": "119Sn"}, "method": {"name": "r²SCAN", "program": "dft", "known_error": "In our tests its isomer shifts missed 27 measured ones by 0.12 mm/s on average, and its splittings were typically a quarter off, and too large for tin(II)."}, "notes": ["The parameters are for atoms at rest. Velocities are for the γ ray of 23.87 keV. The splitting has the sign of eQVzz, for the excited level's tabulated quadrupole moment Q of −132 mb (Stone, IAEA, INDC(NDS)-0833, 2021).", "The isomer shift is against CaSnO₃ or SnO₂, from the density at the nucleus by a straight line that is fitted to the measured shifts of 27 sites. How well it ranks similar crystals hasn't been tested.", "Spin–orbit coupling is left out, which can move the gradients at and beside Sn. In our tests it moved some heavy elements' by next to nothing, and Bi's in Bi₂Se₃ by over half.", "The remaining notes are on the crystal's structure and ground state.", "The gap in r²SCAN is typically 20 to 30% too narrow, by our tests."], "structure": {"cell": {"a": 7.359, "b": 5.479, "c": 7.537, "beta": 113.3}, "sites": [["Sr", "4e", 0.1224, 0.2505, 0.1364], ["Sn", "4e", 0.4095, 0.7399, 0.3827], ["O", "4e", 0.1282, 0.6806, 0.7192], ["O", "4e", 0.3194, 0.0876, 0.9605], ["O", "4e", 0.4356, 0.5621, 0.1379]], "relaxed_in": "r²SCAN", "starting_structure": "a calculated one from the Alexandria database"}, "values": {"sites": {"Sn": {"isomer_shift_mm_per_s": 0.25, "quadrupole_splitting_mm_per_s": 1.28, "Vzz_1e21_V_per_m2": -14.4, "asymmetry": 0.66, "Vzz_axis": "towards a neighbouring O"}}}, "ground_state": {"method": "r²SCAN", "program": "dft", "energy_above_hull_meV_per_atom": 76, "magnetic_order": "none"}, "notes_on_the_results": {"notes": ["By Löwdin's projections, Sn's valence shell holds 0.81 s and 1.47 p electrons, of which the p orbital along the axis of Vzz holds 0.51 electrons, and the two across it 0.48 each on average. These counts move charge from anions to cations, so they compare only between sites with like neighbours, and to about 0.03 electron. In our tests an imbalance of under 0.2 electron followed the gradient poorly. In a few test crystals an s electron was worth about +3.6 mm/s of shift, and a p electron −0.4.", "The remaining notes are on the crystal's structure and ground state.", "The crystal lies 76 meV per atom above another structure of this formula, a measured one (COD 9014162) in space group Pnma."]}, "run_times": {"this_property": ["r²SCAN single point with electric field gradients (20 atoms, 150 k-points): 13 s on 16 vCPUs (AMD EPYC).", "r²SCAN single point (20 atoms, 150 k-points): 15 s on 16 vCPUs (AMD EPYC).", "Together these used 7.5 vCPU-minutes."]}}